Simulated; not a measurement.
{"formula": "CsV2SbO8", "space_group": "P-3", "property": "orbital make-up of the electronic states", "method": {"name": "r²SCAN, with Löwdin's projections of the states", "program": "our DFT code", "known_error": "In our tests on 61 crystals, our DFT code and VASP agreed within 0.05 eV on a centre and 1 point on a share nine times in ten, but another choice of orbitals often changes a share by 10 to 60% of itself, and typically moves a centre by 0.1 eV, or by 0.3 for an early metal's d and 0.7 for a metal's p."}, "notes": ["Our DFT code projects the states on free atoms' orbitals, made orthogonal by Löwdin's method, and our own script averages over energy, so counts and shares are approximate.", "A shell's centre is the mean energy of the middle 80% of its filled states, over all its element's atoms, and its marks are the means around their 10% and 90% points. Its count includes its share of the bonds, so a formally empty shell has one too.", "What a shell has below the lowest energy that is counted, as in the 2s bands of N, O and F, is left out, so its count can be short.", "Energies are from the valence-band top, and states are counted down to −12 eV, or −17 for Cs 5p and Sb 5s. A shell may have gaps between its marks, so its centre is a mean and needn't be a level. Weight in a distant band can pull a mark far out, and the centre too.", "The shares of the highest filled and the lowest empty state are means over any states that are degenerate with them. Those within 0.3 eV can differ, since a flatter band nearby can outweigh that state.", "The rest of the states lies in shells that aren't named, such as most elements' outer s, or in no orbital, as between the atoms. Most metals' empty p shells aren't projected on, so their neighbours' counts and shares take in part of that weight.", "The empty d shell of Cs isn't projected on, so the other atoms' shares take in part of that weight.", "These states are calculated without spin–orbit coupling, which would split Cs 5p and Sb 5p.", "The remaining notes are on the crystal's structure and ground state.", "In a chromate or an alkali metal's vanadate, the gap in r²SCAN can be too wide, as four were by 15 to 23% in our tests."], "values": {"filled_shells": {"Cs 5p": {"electrons_per_atom": 6.0, "centre_eV": -5.24, "lower_mark_eV": -5.4, "upper_mark_eV": -4.3}, "V 3d": {"electrons_per_atom": 2.9, "centre_eV": -2.76, "lower_mark_eV": -4.8, "upper_mark_eV": -1.6}, "Sb 5s": {"electrons_per_atom": 0.6, "centre_eV": -7.82, "lower_mark_eV": -7.9, "upper_mark_eV": -7.6}, "Sb 5p": {"electrons_per_atom": 1.0, "centre_eV": -4.78, "lower_mark_eV": -5.1, "upper_mark_eV": -3.2}, "O 2p": {"electrons_per_atom": 4.9, "centre_eV": -1.89, "lower_mark_eV": -4.5, "upper_mark_eV": -0.3}}, "shares_within_0.3_eV_of_the_valence_band_top_percent": {"O 2p": 98, "V 3d": 1, "the rest": 1}, "shares_within_0.3_eV_of_the_conduction_band_bottom_percent": {"V 3d": 59, "O 2p": 20, "Sb 5s": 12, "the rest": 9}, "shares_of_the_highest_filled_state_percent": {"O 2p": 97, "V 3d": 1, "the rest": 1}, "shares_of_the_lowest_empty_state_percent": {"V 3d": 61, "O 2p": 18, "Sb 5s": 12, "Sb 5p": 1, "the rest": 8}}, "structure": {"cell": {"a": 5.348, "c": 8.434}, "sites": [["Cs", "1a", 0, 0, 0], ["V", "2d", "1/3", "2/3", 0.3004], ["Sb", "1b", 0, 0, 0.5], ["O", "2d", "1/3", "2/3", 0.1092], ["O", "6g", 0.067, 0.3238, 0.3619]], "relaxed_in": "r²SCAN", "starting_structure": "a calculated one from the Alexandria database"}, "ground_state": {"method": "r²SCAN", "program": "our DFT code", "energy_above_hull_meV_per_atom": 6, "magnetic_order": "none"}, "notes_on_the_results": {"notes": ["The highest energy at which Cs 5p holds most of the states is −5.13 eV, and the next band begins 0.10 eV above that.", "The remaining notes are on the crystal's structure and ground state.", "The crystal lies 6 meV per atom above another structure of this formula, one built by analogy with a form of KV₂SbO₈, in space group C2/m."]}, "run_times": {"this_property": ["Our DFT code, r²SCAN single point with density of states (12 atoms, 108 k-points, 1,008-point k-mesh for the density of states): 50 s on 16 vCPUs (Intel Xeon)."]}}